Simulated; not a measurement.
{"formula": "AlV4S8", "space_group": "F-43m", "property": "relaxed structure and ground state", "method": {"name": "HSEsol", "program": "dft", "in_general": "The crystal is relaxed with density functional theory in a plane-wave PAW code, using HSEsol, a hybrid of PBEsol with a quarter of exact exchange at short range, with spin. DFT starts from a learned potential's guess (PET-MAD or PET-OMat) where that lies near the starting structure, and from the starting structure too where the guess goes far. A few collinear magnetic orders are tried wherever a moment survives, and the relaxation keeps the starting symmetry unless such an order lowers it. All this is at 0 K, for perfectly ordered crystals, without zero-point energy, spin–orbit coupling, a Hubbard U or long-range dispersion forces. Here r²SCAN relaxes each crystal first and searches its magnetic orders. HSEsol then relaxes it again on a coarser k-mesh, and its energy is corrected to the usual mesh by the change that r²SCAN shows between the two. In HSE06, where we tested it, that leaves an error of about 2 meV per atom in an insulator, and up to 20 in a metal. Where both functionals give a crystal no moments and a gap of over 0.15 eV, and r²SCAN shows that the coarser mesh displaces its structure, that is corrected in the same way.", "caveats": ["HSEsol keeps HSE06's screening length, which HSE06's authors chose partly by its agreement with 13 solids' measured band gaps, and this crystal may have been among them."]}, "caution": "Some of these results are doubtful; see the notes after them.", "values": {"volume_Å3_per_atom": 17.59, "density_g_per_cm3": 3.54, "formation_energy_eV_per_atom": -1.29, "band_gap_eV": 1.23, "least_direct_gap_eV": 1.49, "magnetic_order": "ferromagnetic", "net_spin_moment_μB_per_formula_unit": 7.0, "largest_atomic_spin_moment_μB": 1.6}, "structure": {"cell": {"a": 9.707}, "sites": [["Al", "4a", 0, 0, 0], ["V", "16e", 0.3891, 0.3891, 0.3891], ["S", "16e", 0.1344, 0.1344, 0.1344], ["S", "16e", 0.6255, 0.6255, 0.6255]], "relaxed_in": "HSEsol", "starting_structure": "a calculated one from the Materials Project", "before_relaxation": {"space_group": "F-43m", "cell": {"a": 9.713}, "sites": [["Al", "4a", 0, 0, 0], ["V", "16e", 0.3944, 0.3944, 0.3944], ["S", "16e", 0.1354, 0.1354, 0.1354], ["S", "16e", 0.6293, 0.6293, 0.6293]]}}, "notes_on_the_results": {"notes": ["Relaxed AlV₄S₈: space group F-43m, 13 atoms in the primitive cell, 17.59 Å³ per atom, 3.54 g/cm³", "Neighbours: Al has 4 S at 2.26 Å [AlS₄ tetrahedron]. V has 6 S (3 at 2.30 and 3 at 2.49 Å) and 3 V at 3.04 Å [VS₆ octahedron, angles 79 to 97°]. S1 has 1 Al at 2.26 Å and 3 V at 2.49 Å. S2 has 3 V at 2.30 Å.", "Formation energy: −1.290 eV per atom, from fcc Al (space group Fm-3m), bcc V (space group Im-3m, ferromagnetic in the lowest state that our search found in HSEsol, unlike the real metal) and orthorhombic S₈ (space group Fddd).", "Magnetism: ferromagnetic, with a net moment of 7.00 μB per formula unit (μ₀M = 0.357 T). The moments within atomic spheres, whose radii are about 0.4 of each atom's shortest bond and so grow with it, are V 1.60 and 1.50; S1 −0.06; S2 −0.12 μB. r²SCAN's lowest order has no gap, so the orders were also searched in r²SCAN with a U, and its best with opposed spins was then relaxed in HSEsol too. In HSEsol that lies 6.8 meV per V above parallel spins. In r²SCAN itself, the best order with opposed spins lies 12.6 meV per V above parallel spins. The parallel state has little or no gap there.", "The d or f electrons can settle in several states. Started from orbitals that a U had ordered, they end 25 meV per atom lower than from the usual start, before HSEsol moves any atom, and that state is given. The U itself isn't in the result.", "This state strains the crystal by up to 0.6% and shifts atoms by up to 0.08 Å, which is averaged out in the structure above. Before that averaging, 1/4 of V has 6 S at 2.28 to 2.51 Å, 1/4 has 6 S at 2.30 to 2.49 Å and half has 6 S at 2.28 to 2.50 Å.", "HSEsol began from r²SCAN's result, and ran on a coarser k-mesh. r²SCAN makes this crystal a metal, unlike HSEsol, so it can't correct the energy for that mesh, which may leave it off by a few meV per atom.", "r²SCAN had relaxed the crystal to 17.56 Å³ per atom.", "Band gap (HSEsol): 1.23 eV, from the top of the valence bands in the majority spin to the bottom of the conduction bands in the other. The least direct gap within one spin is 1.49 eV. That is in the zone of the magnetic cell, which is twice as large as the crystal's primitive cell and folds its bands. On this structure r²SCAN's gap is 0.07 eV, and its least direct gap within one spin is 0.35 eV."]}, "run_times": {"this_calculation": ["r²SCAN single point, 10 runs: from 7 s (13 atoms, 5×5×5 k-mesh, light settings) to 30 s (26 atoms, 32 k-points, spin-polarised) on 4 vCPUs (AMD EPYC), summing to 2.8 min.", "r²SCAN single point, 8 runs (26 atoms, spin-polarised): from 12 s (108 k-points, light settings) to 2.2 min (200 k-points) on 16 vCPUs, summing to 5.3 min.", "r²SCAN relaxation, 3 runs (spin-polarised): from 8 s (13 atoms, 6×6×6 k-mesh, 6 steps) to 71 s (26 atoms, 96 k-points, 10 steps) on 16 vCPUs (AMD EPYC), summing to 93 s.", "r²SCAN single point (13 atoms, 5×5×5 k-mesh, spin-polarised, light settings): 33 s on 4 vCPUs (AMD EPYC).", "r²SCAN+U single point, 4 runs: from 11 s (13 atoms, 4×4×4 k-mesh, light settings) to 5.0 min (26 atoms, 32 k-points, spin-polarised, light settings) on 4 vCPUs, summing to 6.7 min.", "r²SCAN+U single point (26 atoms, 32 k-points, spin-polarised, light settings): 16 s on 16 vCPUs (AMD EPYC).", "r²SCAN+U search for the lowest filling of the orbitals, 2 runs (13 atoms, 16 k-points, spin-polarised, light settings): 9 s to 1.8 min each on 4 vCPUs.", "r²SCAN+U single point, 10 runs (spin-polarised): from 8 s (13 atoms, 3×3×3 k-mesh, light settings) to 1.8 min (26 atoms, 32 k-points, light settings) on 4 vCPUs, summing to 8.2 min.", "r²SCAN+U single point (26 atoms, 108 k-points, spin-polarised): 49 s on 16 vCPUs (AMD EPYC).", "HSEsol single point, 7 runs (spin-polarised): from 83 s (13 atoms, 4×4×4 k-mesh) to 40 min (26 atoms, 32 k-points) on 16 vCPUs, summing to 87 min.", "HSEsol single point, 2 runs (26 atoms, 32 k-points, spin-polarised): 7.9 to 25 min each on 32 vCPUs.", "PBEsol+U single point, 6 runs (spin-polarised): from 9 s (13 atoms, 16 k-points) to 36 s (26 atoms, 8 k-points) on 4 vCPUs, summing to 2.0 min.", "PBEsol+U search for the lowest filling of the orbitals, 4 runs (spin-polarised, light settings): from 60 s (13 atoms, 16 k-points) to 6.6 min (26 atoms, 8 k-points) on 4 vCPUs, summing to 14 min.", "PBEsol+U single point, 12 runs (spin-polarised): from 7 s (13 atoms, 16 k-points) to 63 s (26 atoms, 8 k-points) on 4 vCPUs, summing to 4.1 min.", "HSEsol relaxation, 2 runs (26 atoms, 32 k-points, spin-polarised): 19 min (5 steps) and 89 min (9 steps) on 32 vCPUs.", "HSEsol relaxation, 2 runs (spin-polarised, 5 steps): 4.1 min (13 atoms, 4×4×4 k-mesh) and 29 min (26 atoms, 32 k-points) on 16 vCPUs (AMD EPYC).", "r²SCAN single point with band energies, 2 runs (26 atoms, 200 k-points, spin-polarised): 91 s (bands at 38 k-points) and 2.2 min (bands at 118 k-points) on 16 vCPUs (Intel Xeon).", "HSEsol single point with band energies (26 atoms, 3×3×3 k-mesh, bands at 4 k-points, spin-polarised): 15 min on 16 vCPUs (Intel Xeon).", "Together these used 117 vCPU-hours."]}}